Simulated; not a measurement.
{"formula": "Mn(BF4)2", "space_group": "Pnma", "property": "band gap", "method": {"name": "HSE06, without phonons or spin–orbit coupling", "program": "dft", "known_error": "We have no test on such salts of divalent manganese, and in our tests on ten ionic halides without moments, to which it gave 4 to 6 eV, HSE06 was 1.1 to 2.6 eV narrower than the measured band gap."}, "notes": ["Excitations within a partly filled d shell can absorb light far below this gap.", "Coordinates of k are in the reciprocal axes of the conventional cell.", "The remaining notes are on the crystal's structure and ground state.", "r²SCAN+U can choose the wrong magnetic order, or give one to a crystal that really has none."], "caution": "The crystal's structure or ground state is in some doubt; see the notes after the results.", "values": {"band_gap_eV": 7.84, "gap_type": "direct", "valence_top_at": "Γ", "conduction_bottom_at": "Γ", "least_direct_gap_eV": 7.84, "sizes_of_the_largest_moments_within_atomic_spheres_μB": {"Mn": 4.34}}, "structure": {"cell": {"a": 8.531, "b": 5.458, "c": 10.835}, "sites": [["Mn", "4c", 0.2464, 0.25, 0.1078], ["B", "4c", 0.1495, 0.25, 0.4097], ["B", "4c", 0.5002, 0.25, 0.6563], ["F", "4c", 0.0648, 0.25, 0.9634], ["F", "4c", 0.1118, 0.25, 0.7542], ["F", "4c", 0.2616, 0.25, 0.3154], ["F", "4c", 0.4977, 0.25, 0.1407], ["F", "8d", 0.0971, 0.5409, 0.1672], ["F", "8d", 0.1682, 0.0398, 0.4824]], "relaxed_in": "r²SCAN+U (U = 1.7 eV on Mn)", "starting_structure": "a measured one from the Crystallography Open Database"}, "ground_state": {"method": "r²SCAN+U", "program": "dft", "energy_above_hull_meV_per_atom": 0, "band_gap_eV": 6.59, "magnetic_order": "antiferromagnetic", "kind_of_order_is_decided_in_this_method": false}, "notes_on_the_results": {"notes": ["The conduction bands are as low at the zone-boundary point k = (0, 0, 0.5), to within 0.01 eV.", "The remaining notes are on the crystal's structure and ground state.", "The magnetic order is undecided, since the lowest states are too close to rank with confidence.", "The gap depends on the order: in r²SCAN+U and on the same k-points, another state, with a net moment of 2.5 μB per formula unit, has a gap that is 0.05 eV narrower."]}, "run_times": {"this_property": ["HSE06 single point with band energies (44 atoms, 18 k-points, bands at 6 k-points, spin-polarised): 1.7 min on 32 vCPUs (AMD EPYC)."]}}